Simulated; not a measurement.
{"formula": "Ba2ThIrO6", "space_group": "Fm-3m", "property": "plasma frequency and Fermi velocity", "method": {"name": "r²SCAN", "program": "The DFT code and BoltzTraP2 26.3.1", "known_error": "In our tests on 28 metals, its plasma frequencies missed the measured ones by 13% in the median and were mostly too high, most of all in the magnets Fe and FeSn, at 1.7 and 2.6 times the measured."}, "notes": ["BoltzTraP2 interpolated the bands from 328 irreducible k-points. The sums over the Fermi surface are at 300 K, without spin–orbit coupling. The plasma frequency is Drude's, unscreened. All electrons are taken to have one mean free path λ, which isn't calculated. Correlations that make electrons heavier are left out.", "These are the figures of the magnetic order that is given, and can change much with that order.", "The remaining notes are on the crystal's structure and ground state.", "Without a U, r²SCAN can turn an insulating oxide or halide with moments into a metal.", "The magnetic orders were compared without spin–orbit coupling, which is strong on Ir, and can change which is lowest.", "r²SCAN can give a metal moments that are too large, or that the real one lacks, and can choose the wrong order."], "caution": "The crystal's structure or ground state is in some doubt; see the notes after the results.", "structure": {"cell": {"a": 8.541}, "sites": [["Ba", "8c", 0.25, 0.25, 0.25], ["Th", "4a", 0, 0, 0], ["Ir", "4b", 0.5, 0.5, 0.5], ["O", "24e", 0.2654, 0, 0]], "relaxed_in": "r²SCAN", "starting_structure": "a calculated one from the Alexandria database"}, "values": {"plasma_frequency_eV": 1.86, "rms_fermi_velocity_1e5_m_per_s": 2.26, "resistivity_times_mean_free_path_1e-16_ohm_m2": 33.2, "spin_polarisation_of_current_percent": -100}, "ground_state": {"method": "r²SCAN", "program": "dft", "energy_above_hull_meV_per_atom": 23, "magnetic_order": "ferromagnetic"}, "notes_on_the_results": {"notes": ["The mean plasma frequency is 0.00 eV for the majority spin and 1.86 eV for the minority spin, which add in squares. In these sums the two spins have 0.00 and 0.40 states per eV and atom. With one relaxation time, the current's spin polarisation is 100%, in favour of the minority spin.", "The remaining notes are on the crystal's structure and ground state.", "The Ir ions lie on a symmetry axis and, by a rough count from the net moment, may have their d level partly filled. Uniform strains that split it led to no clearly lower state, but no run started from a Jahn–Teller distortion that alternates from ion to ion. So r²SCAN could have missed a gap that needs such a distortion, or an order of the orbitals or charges.", "Spin–orbit coupling takes the ground state's density of states at the Fermi level from 0.41 to 0.27 per eV per atom.", "Spin–orbit coupling takes the ground state's largest spin moment from 0.48 to 0.30 μB."]}, "run_times": {"this_property": ["r²SCAN single point with band energies (10 atoms, 8×8×8 k-mesh, bands at 29 k-points, spin-polarised): 20 s on 4 vCPUs (Intel Xeon).", "r²SCAN single point with band energies, 6 runs (10 atoms, 8×8×8 k-mesh, spin-polarised): from 9 s (bands at 56 k-points) to 33 s (bands at 320 k-points) on 16 vCPUs, summing to 2.4 min.", "BoltzTraP2, band interpolation and Boltzmann transport, 4 runs (10 atoms, 5 bands): from 3 s (29 irreducible k-points) to 4 s (328 irreducible k-points) on 4 vCPUs (AMD EPYC), summing to 13 s.", "Together these used 40 vCPU-minutes."]}}